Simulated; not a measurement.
{"formula": "LaRhPdSnAs", "space_group": "P4/nmm", "property": "electric field gradients and quadrupole couplings", "method": {"name": "r²SCAN", "program": "dft", "known_error": "In our tests on 74 crystals, 83 quadrupole couplings of various elements lay typically 10% from the measured ones, and within 25% four times in five, though small ones can be far off."}, "notes": ["The gradients are for atoms at rest. Vzz is the tensor's principal value of largest size. A coupling is the size of eQVzz/h, for the isotope's tabulated quadrupole moment Q (Stone, IAEA, INDC(NDS)-0833, 2021).", "Spin–orbit coupling is left out, which can move the gradients at and beside Sn. In our tests it moved some heavy elements' by next to nothing, and Bi's in Bi₂Se₃ by over half."], "caution": "Some of these results are doubtful; see the notes after them.", "values": {"sites": {"La": {"Vzz_1e21_V_per_m2": -2.0, "asymmetry": 0.0, "isotope": "139La", "quadrupole_coupling_size_MHz": 9.97, "highest_NQR_line_MHz": 2.14}, "Rh": {"Vzz_1e21_V_per_m2": -3.55, "asymmetry": 0.0}, "Pd": {"Vzz_1e21_V_per_m2": null}, "Sn": {"Vzz_1e21_V_per_m2": null}, "As": {"Vzz_1e21_V_per_m2": -7.15, "asymmetry": 0.0, "Vzz_axis": "along c", "isotope": "75As", "quadrupole_coupling_size_MHz": 53.8, "highest_NQR_line_MHz": 26.9}}}, "structure": {"origin_choice": 2, "cell": {"a": 4.565, "c": 10.007}, "sites": [["La", "2c", 0.25, 0.25, 0.2725], ["Rh", "2c", 0.25, 0.25, 0.5976], ["Pd", "2a", 0.75, 0.25, 0], ["Sn", "2c", 0.25, 0.25, 0.862], ["As", "2b", 0.75, 0.25, 0.5]], "relaxed_in": "r²SCAN", "starting_structure": "a calculated one from the Open Quantum Materials Database"}, "ground_state": {"method": "r²SCAN", "program": "dft", "energy_above_hull_meV_per_atom": 58, "magnetic_order": "none"}, "notes_on_the_results": {"notes": ["In 10²¹ V/m², Vzz comes out as +1.04 (asymmetry 0.00) at Pd. That isn't given as a value, since it's what is left of large parts that cancel, on which our codes have disagreed.", "In 10²¹ V/m², Vzz comes out as +0.33 (asymmetry 0.00) at Sn. That isn't given as a value, since it changes much with the k-points.", "By Löwdin's projections, As's p orbital along the axis of Vzz holds 1.28 electrons, and the two across it 1.13 each on average. These counts move charge from anions to cations, so they compare only between sites with like neighbours, and to about 0.03 electron. In our tests an imbalance of under 0.2 electron followed the gradient poorly.", "At La and Rh, a coarser mesh of k-points may change the gradient by up to a quarter, or by 0.04 × 10²¹ V/m² where it is small."]}, "run_times": {"this_property": ["r²SCAN single point with electric field gradients, 2 runs (10 atoms): 13 s (968 k-points) and 27 s (1,960 k-points) on 16 vCPUs.", "r²SCAN single point (10 atoms, 432 k-points): 42 s on 4 vCPUs (Intel Xeon).", "Together these used 13 vCPU-minutes."]}}